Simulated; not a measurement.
{"formula": "Hf3ZrO8", "space_group": "P1", "property": "electric field gradients and quadrupole couplings", "method": {"name": "r²SCAN", "program": "dft", "known_error": "In our tests on 74 crystals, 83 quadrupole couplings of various elements lay typically 10% from the measured ones, and within 25% four times in five, though small ones can be far off."}, "notes": ["The gradients are for atoms at rest. Vzz is the tensor's principal value of largest size. A coupling is the size of eQVzz/h, for the isotope's tabulated quadrupole moment Q (Stone, IAEA, INDC(NDS)-0833, 2021). A site's number counts its element's sites in the structure's order.", "Spin–orbit coupling is left out, which can move the gradients at and beside Hf. In our tests it moved some heavy elements' by next to nothing, and Bi's in Bi₂Se₃ by over half.", "The remaining notes are on the crystal's structure and ground state.", "The gap in r²SCAN is typically 20 to 30% too narrow, by our tests."], "caution": "Some of these results are doubtful; see the notes after them.", "values": {"sites": {"Hf1": {"Vzz_1e21_V_per_m2": 10.6, "asymmetry": 0.95, "isotope": "177Hf", "quadrupole_coupling_size_MHz": 861, "highest_NQR_line_MHz": 167}, "Hf2": {"Vzz_1e21_V_per_m2": 10.0, "asymmetry": 0.8, "isotope": "177Hf", "quadrupole_coupling_size_MHz": 816, "highest_NQR_line_MHz": 163}, "Hf3": {"Vzz_1e21_V_per_m2": 10.6, "asymmetry": 0.93, "isotope": "177Hf", "quadrupole_coupling_size_MHz": 865, "highest_NQR_line_MHz": 168}, "Zr": {"Vzz_1e21_V_per_m2": -4.38, "asymmetry": 0.97, "isotope": "91Zr", "quadrupole_coupling_size_MHz": 18.7, "highest_NQR_line_MHz": 4.96}, "O1": {"Vzz_1e21_V_per_m2": -2.72, "asymmetry": 0.62, "Vzz_axis": "at 77° to its shortest bond (to Zr)", "isotope": "17O", "quadrupole_coupling_size_MHz": 1.68, "highest_NQR_line_MHz": 0.475}, "O2": {"Vzz_1e21_V_per_m2": -2.92, "asymmetry": 0.58, "Vzz_axis": "at 82° to its shortest bond (to Hf)", "isotope": "17O", "quadrupole_coupling_size_MHz": 1.81, "highest_NQR_line_MHz": 0.513}, "O3": {"Vzz_1e21_V_per_m2": -2.91, "asymmetry": 0.61, "Vzz_axis": "at 82° to its shortest bond (to Hf)", "isotope": "17O", "quadrupole_coupling_size_MHz": 1.8, "highest_NQR_line_MHz": 0.509}, "O4": {"Vzz_1e21_V_per_m2": -2.8, "asymmetry": 0.55, "Vzz_axis": "at 82° to its shortest bond (to Hf)", "isotope": "17O", "quadrupole_coupling_size_MHz": 1.73, "highest_NQR_line_MHz": 0.494}, "O5": {"Vzz_1e21_V_per_m2": 2.16, "asymmetry": 0.19, "Vzz_axis": "at 77° to its shortest bond (to Hf)", "isotope": "17O", "quadrupole_coupling_size_MHz": 1.34, "highest_NQR_line_MHz": 0.398}, "O6": {"Vzz_1e21_V_per_m2": 2.29, "asymmetry": 0.18, "Vzz_axis": "at 49° to its shortest bond (to Hf)", "isotope": "17O", "quadrupole_coupling_size_MHz": 1.42, "highest_NQR_line_MHz": 0.422}, "O7": {"Vzz_1e21_V_per_m2": 2.24, "asymmetry": 0.27, "Vzz_axis": "at 76° to its shortest bond (to Hf)", "isotope": "17O", "quadrupole_coupling_size_MHz": 1.39, "highest_NQR_line_MHz": 0.411}, "O8": {"Vzz_1e21_V_per_m2": 2.34, "asymmetry": 0.29, "Vzz_axis": "at 75° to its shortest bond (to Hf)", "isotope": "17O", "quadrupole_coupling_size_MHz": 1.45, "highest_NQR_line_MHz": 0.428}}}, "structure": {"cell": {"a": 5.041, "b": 5.069, "c": 5.256, "alpha": 90.09, "beta": 90.01, "gamma": 90.15}, "sites": [["Hf", "1a", 0, 0, 0], ["Hf", "1a", 0, 0.5007, 0.4353], ["Hf", "1a", 0.5346, 0.5004, 0.9356], ["Zr", "1a", 0.5329, 0.0008, 0.4989], ["O", "1a", 0.1954, 0.1417, 0.3358], ["O", "1a", 0.2008, 0.6429, 0.1035], ["O", "1a", 0.3369, 0.1406, 0.8374], ["O", "1a", 0.3373, 0.6371, 0.6027], ["O", "1a", 0.7301, 0.2514, 0.1981], ["O", "1a", 0.7312, 0.7498, 0.2353], ["O", "1a", 0.8069, 0.2504, 0.7001], ["O", "1a", 0.8076, 0.7491, 0.7367]], "relaxed_in": "r²SCAN", "starting_structure": "an ordered model of a disordered alloy, made by putting other elements into a structure from the Materials Project or the Crystallography Open Database and relaxing it with the learned potential PET-OMat"}, "ground_state": {"method": "r²SCAN", "program": "dft", "energy_above_hull_meV_per_atom": 20, "magnetic_order": "none"}, "notes_on_the_results": {"notes": ["By Löwdin's projections, O2's p orbital along the axis of Vzz holds 1.72 electrons, and the two across it 1.65 each on average; O3's p orbital along the axis of Vzz holds 1.72 electrons, and the two across it 1.64 each on average; O4's p orbital along the axis of Vzz holds 1.72 electrons, and the two across it 1.64 each on average. These counts move charge from anions to cations, so they compare only between sites with like neighbours, and to about 0.03 electron. In our tests an imbalance of under 0.2 electron followed the gradient poorly.", "Where the asymmetry is near 1, Vzz's sign and axis say little."]}, "run_times": {"this_property": ["r²SCAN single point with electric field gradients (12 atoms, 288 k-points): 19 s on 16 vCPUs (AMD EPYC).", "r²SCAN single point (12 atoms, 288 k-points): 16 s on 16 vCPUs (AMD EPYC).", "Together these used 9.3 vCPU-minutes."]}}